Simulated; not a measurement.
{"formula": "CuGaSe2", "space_group": "I-42d", "property": "electric field gradients and quadrupole couplings", "method": {"name": "r²SCAN", "program": "dft", "known_error": "In our tests on 74 crystals, 83 quadrupole couplings of various elements lay typically 10% from the measured ones, and within 25% four times in five, though small ones can be far off."}, "notes": ["The gradients are for atoms at rest. Vzz is the tensor's principal value of largest size. A coupling is the size of eQVzz/h, for the isotope's tabulated quadrupole moment Q (Stone, IAEA, INDC(NDS)-0833, 2021).", "The remaining notes are on the crystal's structure and ground state.", "r²SCAN puts Cu's and Ag's filled d levels too high, so such a compound's gap is typically 0.6 to 1.1 eV too narrow, and can close."], "values": {"sites": {"Cu": {"Vzz_1e21_V_per_m2": 0.69, "asymmetry": 0.0, "Vzz_axis": "along c", "isotope": "63Cu", "quadrupole_coupling_size_MHz": 3.7, "highest_NQR_line_MHz": 1.85}, "Ga": {"Vzz_1e21_V_per_m2": -0.26, "asymmetry": 0.0, "isotope": "69Ga", "quadrupole_coupling_size_MHz": 1.06, "highest_NQR_line_MHz": 0.529}, "Se": {"Vzz_1e21_V_per_m2": -17.2, "asymmetry": 0.76}}}, "structure": {"cell": {"a": 5.608, "c": 11.097}, "sites": [["Cu", "4a", 0, 0, 0], ["Ga", "4b", 0, 0, 0.5], ["Se", "8d", 0.2464, 0.25, 0.125]], "relaxed_in": "r²SCAN", "starting_structure": "a measured one from the Crystallography Open Database"}, "ground_state": {"method": "r²SCAN", "program": "dft", "energy_above_hull_meV_per_atom": 0, "magnetic_order": "none"}, "notes_on_the_results": {"notes": ["By Löwdin's projections, Cu's d orbitals hold 9.83 electrons, and dxy + dx²−y² − (dxz + dyz)/2 − dz² is +0.01, with z along the axis of Vzz. These counts move charge from anions to cations, so they compare only between sites with like neighbours, and to about 0.03 electron. A positive imbalance makes Vzz more positive, but uneven p orbitals, which aren't counted, often outweigh it."]}, "run_times": {"this_property": ["r²SCAN single point with electric field gradients (8 atoms, 245 k-points): 19 s on 4 vCPUs (AMD EPYC).", "r²SCAN single point (8 atoms, 245 k-points): 32 s on 4 vCPUs (Intel Xeon).", "Together these used 3.4 vCPU-minutes."]}}